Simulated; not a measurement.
{"formula": "CoPd5P", "space_group": "P4/mmm", "property": "optical response and colour of a metal", "method": {"name": "r²SCAN", "program": "dft", "known_error": "In our tests on 21 metals, its reflectance near 633 nm missed the measured one by 4 percentage points in the median, but by 19 to 28 in copper, TiN and AuAl₂, and in an earlier test by 38 in VN."}, "notes": ["The spectrum is that of independent particles, without local fields or spin–orbit coupling. The free electrons' damping isn't calculated, but taken as 0.1 eV. The transitions between bands are smeared by 0.1 eV, and their lifetimes, which would smooth peaks and dips, are left out.", "A reflectance is a flat surface's at normal incidence, and the colour is that of its mirror reflection in daylight. They and ε are means over polarisations. The film is free-standing and has that mean ε, and the sunlight is AM1.5G. The sphere is far smaller than the wavelength, and a value for a range is a mean over photon energy.", "These are the figures of the magnetic order that is given, and can change much with that order. The plasma energy and colour can be far off if the moments are false.", "The lowest plasmon is taken as the first energy at which ε₁ rises through zero with an ε₂ under 2, or under 5 if that zero is sharp.", "The remaining notes are on the crystal's structure and ground state.", "r²SCAN puts the magnetic metals Cr, Fe and Co too low in energy beside many of their compounds, so one that has been made can seem unstable, most of all where that element is among its competing phases.", "r²SCAN can give a metal moments that are too large, or that the real one lacks, and can choose the wrong order."], "caution": "The crystal's structure or ground state is in some doubt; see the notes after the results.", "values": {"unscreened_plasma_energy_of_free_electrons_eV": 4.55, "least_unscreened_plasma_energy_over_polarisations_eV": 4.42, "polarisation_of_plasmon_and_onset": "none, as they are those of the mean ε", "lowest_plasmon_eV": null, "interband_onset_eV": null, "reflectance_percent": {"450 nm": 59, "550 nm": 58, "633 nm": 59, "650 nm": 60}, "permittivity_at_633_nm": {"ε1": -2.8, "ε2": 24}, "interband_ε2": {"0.5 eV": 30, "0.75 eV": 39, "1 eV": 36, "1.25 eV": 35, "1.5 eV": 29, "2 eV": 24, "3 eV": 14, "5 eV": 4.9}, "plasmonic_quality_−ε1/ε2_at_633_nm": 0.12, "colour_CIELAB": {"L*": 81, "a*": -1, "b*": 0, "C*": 1}, "sunlight_absorbed_by_an_opaque_piece_percent": 39, "daylight_through_a_10_nm_film_percent": 19, "width_of_hyperbolic_range_eV": 0.0, "absorption_of_a_small_sphere_in_water_um2_per_um3": {"400 to 700 nm": 14, "700 to 1350 nm": 4.3}, "mean_interband_ε2_from_800_to_2500_nm": 35}, "structure": {"cell": {"a": 3.883, "c": 6.789}, "sites": [["Co", "1a", 0, 0, 0], ["Pd", "1c", 0.5, 0.5, 0], ["Pd", "4i", 0, 0.5, 0.2905], ["P", "1d", 0.5, 0.5, 0.5]], "relaxed_in": "r²SCAN", "starting_structure": "a calculated one from the Alexandria database"}, "ground_state": {"method": "r²SCAN", "program": "dft", "energy_above_hull_meV_per_atom": 16, "magnetic_order": "ferromagnetic", "kind_of_order_is_decided_in_this_method": false}, "notes_on_the_results": {"notes": ["The free electrons' plasma energy is 4.55 eV (4.6 across c and 4.4 along c). The mean ε₁ first rises through zero at 0.85 eV, but with an ε₂ of 41 that is too damped to count as a plasmon. The mean ε has no plasmon up to 24 eV.", "Up to 8 eV, the mean ε₂ of the transitions between bands has a local peak of 38 at 0.8 eV. It is already over 1 at 0.3 eV, the lowest energy that is looked at, so no onset is given.", "At 633 nm, by axis, ε is −4.5 + 25i across c and 0.60 + 23i along c. Depending on the polarisation, it reflects 61% across c and 55% along c, a contrast of 5 points by the unrounded values.", "The absorption of a small sphere of it in water has no strong, clear peak between 0.5 and 5 eV, but rises to 99 μm² per μm³ by 5 eV. The sphere's plasmon needs ε₁ near −3.5 and a small ε₂.", "From 0.83 eV to 1.35 eV, ε₁ is negative for one polarisation and positive for another, and that is the widest of several such stretches. But to count as hyperbolic it has to be larger in size than ε₂ in both, and no such range is 0.05 eV wide. Within that stretch it comes nearest at 1.01 eV, where ε is 7.2 + 38i across c and −8.5 + 39i along c.", "The remaining notes are on the crystal's structure and ground state.", "The magnetic order is undecided, since the lowest states are too close to rank with confidence."]}, "run_times": {"this_property": ["r²SCAN single point with independent-particle optics (7 atoms, 1,024 k-points, 121 bands, k·p interpolation between the k-points, spin-polarised): 3.6 min on 4 vCPUs (AMD EPYC)."]}}